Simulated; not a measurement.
{"formula": "CrAs", "space_group": "Pnma", "property": "relaxed structure and ground state", "method": {"name": "vdW-DF3-opt2", "program": "VASP 6.6.1", "in_general": "The crystal is relaxed with density functional theory in VASP, a plane-wave PAW code, using vdW-DF3-opt2, a nonlocal van der Waals functional, with spin. DFT starts from a learned potential's guess (PET-MAD or PET-OMat) where that lies near the starting structure, and from the starting structure too where the guess goes far. A few collinear magnetic orders are tried wherever a moment survives, and the relaxation keeps the starting symmetry unless such an order lowers it. All this is at 0 K, for perfectly ordered crystals, without zero-point energy, spin–orbit coupling or a Hubbard U. VASP gives the energies, forces and stresses, and our own optimiser moves the atoms and the cell, with the stress corrected for the finite cutoff.", "caveats": ["This functional's exchange is a GGA's, which makes a magnetic insulator's gap far too narrow, or closes it. In our test rev-vdW-DF2 gave NiCl₂ 1.0 eV, where HSE06 gave 4.2."]}, "notes": ["This functional's exchange is a GGA's, which makes a magnetic insulator's gap far too narrow, or closes it. In our test rev-vdW-DF2 gave NiCl₂ 1.0 eV, where HSE06 gave 4.2."], "structure": {"cell": {"a": 5.504, "b": 3.594, "c": 6.075}, "sites": [["Cr", "4c", 0.0113, 0.25, 0.1975], ["As", "4c", 0.1958, 0.25, 0.5828]], "relaxed_in": "vdW-DF3-opt2", "starting_structure": "a measured one from the Crystallography Open Database", "before_relaxation": {"space_group": "Pnma", "cell": {"a": 5.741, "b": 3.486, "c": 6.222}, "sites": [["Cr", "4c", 0.01, 0.25, 0.19], ["As", "4c", 0.2, 0.25, 0.58]]}}, "values": {"volume_Å3_per_atom": 15.02, "density_g_per_cm3": 7.02, "formation_energy_eV_per_atom": -0.187, "band_gap_eV": 0.0, "magnetic_order": "antiferromagnetic", "net_spin_moment_μB_per_formula_unit": 0.0, "largest_atomic_spin_moment_μB": 1.98}, "measured": ["Measured at an unlisted temperature: a = 5.741 Å, b = 3.486 Å and c = 6.222 Å (Wyckoff, Crystal Structures, volume 1, 1963; COD 9008929). The relaxed volume is 3.5% smaller. In the measured cell, the relaxed fractional coordinates put every atom within 0.05 Å of its measured place."], "notes_on_the_results": {"notes": ["Relaxed CrAs: space group Pnma, 8 atoms in the primitive cell, 15.02 Å³ per atom, 7.02 g/cm³", "Neighbours: Cr has 6 As (1 at 2.43, 4 at 2.51 and 1 at 2.55 Å) and 4 Cr (2 at 2.82 and 2 at 3.00 Å) [CrAs₆ octahedron, angles 72 to 105°]. As has 6 Cr (1 at 2.43, 4 at 2.51 and 1 at 2.55 Å).", "Formation energy: −0.187 eV per atom, from antiferromagnetic bcc Cr (space group Im-3m) and grey As (space group R-3m).", "Magnetism: antiferromagnetic, with no net moment. Spins are opposed in all of the Cr–Cr pairs at 2.82 Å and in all at 3.00 Å. The spins form alternating (101) layers, 1.6 to 2.5 Å apart. The moments within atomic spheres, whose radii are about 0.4 of each atom's shortest bond and so grow with it, are Cr ±1.98 μB.", "This is the lowest state found from 15 collinear starts. On the structure relaxed from parallel spins, rougher runs with fewer k-points give the states these energies in meV per Cr, by the share of Cr–Cr pairs that are opposed: half at 2.85 Å, all at 3.24 Å and all at 5.63 Å, −28; half at 2.85 Å, all at 3.24 Å and none at 5.63 Å, −24; parallel, 0; this order (all at 2.85 Å, all at 3.24 Å and none at 5.63 Å), +3.1. With each relaxed and with the full k-points, this state lies 54 meV per Cr below parallel spins. The order that is lowest in the list ends 5.5 meV per Cr above this one. The list leaves out further states, from +25 up.", "This order ends lower than in the list, after a relaxation that strains the crystal by up to 2.5% and shifts atoms by up to 0.14 Å.", "Band gap (vdW-DF3-opt2): none, so it is a metal. The density of states at the Fermi level, averaged over about 0.1 eV, is 0.41 per eV per atom."]}, "run_times": {"this_calculation": ["VASP, vdW-DF3-opt2 single point, 10 runs (8 atoms): from 60 s (180 k-points, light settings) to 3.5 min (384 k-points, spin-polarised) on 16 vCPUs, summing to 21 min.", "VASP, vdW-DF3-opt2 single point, 11 runs (16 atoms, spin-polarised): from 2.6 min (96 k-points, light settings) to 10 min (192 k-points) on 32 vCPUs, summing to 50 min.", "The learned potential PET-OMat, finite-difference Hessian to precondition DFT's relaxation, 4 runs: from 8 s to 10 s (both of those: 8 atoms) on 4 vCPUs (Intel Xeon), summing to 36 s.", "VASP, vdW-DF3-opt2 relaxation, 2 runs (8 atoms, 168 k-points, spin-polarised): 10 min (5 steps) and 11 min (6 steps) on 16 vCPUs (AMD EPYC).", "VASP, vdW-DF3-opt2 relaxation, 2 runs (16 atoms, spin-polarised): 26 min (84 k-points, 5 steps) and 37 min (90 k-points, 6 steps) on 32 vCPUs.", "VASP, vdW-DF3-opt2 single point with band energies (8 atoms, 384 k-points, bands at 184 k-points, spin-polarised): 8.4 min on 16 vCPUs (AMD EPYC).", "Together these used 74 vCPU-hours."]}}